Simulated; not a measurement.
{"formula": "Ag2CrF6", "space_group": "P-1", "property": "lattice thermal conductivity", "of": {"temperature_K": 600}, "method": {"name": "the phonons' Boltzmann equation with three-phonon, four-phonon and isotope scattering but none by electrons or spins, and wave-like tunnelling between branches, on forces from r²SCAN+U", "program": "The DFT code, phono3py 4.13 and FourPhonon 1.3, with our own scripts for the force constants", "known_error": "Our test against measurement left out runs that failed such a check."}, "notes": ["The crystal is taken as perfectly ordered, and any mixing of its elements on one kind of site, as in a solid solution, would usually lower the conductivity, and greatly if their masses differ widely.", "The forces are those of the ferromagnetic state that was calculated, at 0 K. Heat that the spins carry is left out, and so is their scattering of phonons. That scattering would lower the lattice's part, above all where the spins are disordered. In r²SCAN+U the crystal has no gap, or one of under 0.1 eV. Heat that electrons carry, which is most of a good metal's, is left out, and so is their scattering of phonons. In our test, InAs, InSb and black phosphorus, whose calculated gaps are under 0.1 eV, came within 13% of their measured conductivities. Cu, TiC and θ-TaN came within 15% of the lattice's part in published calculations that have that scattering, but W was 4 times as high. Al was about 2 to 3.5 times as high as published even without it. TiN, HfN, TaC and NbC, which were checked for their high values, were 4 to 9 times as high as published lattice parts.", "An element's sites are numbered in the order in which the structure lists them.", "The supercells' electrons are smeared by 0.2 eV, which weakens any anomaly that comes from the Fermi surface.", "Wavevectors q are in the reciprocal axes of the conventional cell.", "The remaining notes are on the crystal's structure and ground state.", "r²SCAN+U can choose the wrong magnetic order, or give one to a crystal that really has none.", "With a U, an order of the d orbitals can distort a crystal far more than it really does."], "caution": "Some of these results are doubtful; see the notes after them.", "structure": {"cell": {"a": 4.797, "b": 4.957, "c": 5.663, "alpha": 108.83, "beta": 105.2, "gamma": 94.33}, "sites": [["Ag", "2i", 0.3634, 0.3655, 0.6413], ["Cr", "1a", 0, 0, 0], ["F", "2i", 0.1062, 0.7606, 0.7243], ["F", "2i", 0.2471, 0.3113, 0.0097], ["F", "2i", 0.2963, 0.9447, 0.2527]], "relaxed_in": "r²SCAN+U (U = 1 eV on Cr)", "starting_structure": "a calculated one, made by putting other elements into a structure from the Materials Project or the Crystallography Open Database and relaxing it with the learned potential PET-OMat"}, "values": {"conductivity_W_per_m_K": null}, "ground_state": {"method": "r²SCAN+U", "program": "dft", "energy_above_hull_meV_per_atom": 19, "magnetic_order": "ferromagnetic", "kind_of_order_is_decided_in_this_method": false}, "notes_on_the_results": {"notes": ["The conductivity isn't settled, since the fitted force constants miss the harmonic forces by 5.7%, where the limit is 5%. That is a failure of the fit, which in a magnet or a metal can come of the electrons changing their state as the atoms move.", "The fitted force constants miss the cubic forces by 26.2%, where the limit is 25%. That is a failure of the fit, which in a magnet or a metal can come of the electrons changing their state as the atoms move. In displacements as large as thermal motion's at 600 K the cubic forces are 32.9% of the harmonic ones, and we trust force constants of the lattice at rest only up to 30%. Its phonons' widths are on average 45.3% of their frequencies, counting none as over 100%, where we trust this perturbation theory only up to 8%. Without four-phonon scattering, whose calculated rates are unsure once they are so high, the mean width would be 23.2%. The solution itself came to 0.70 W/(m K), as a mean over directions. That and the figures below may be far off, and count as no values. In our tests, crystals that were too anharmonic mostly came out at 0.4 to 0.9 times their measured conductivities, but CuI at 4 times. The force constants were fitted to the forces in 78 randomly displaced supercells, without the long-range forces of Born charges, which need a gap.", "By direction, the solution came to 0.66 W/(m K) along a, 0.67 along b and 0.71 along c, and its principal values are 0.65, 0.66 and 0.77. The lowest lies 37° from b.", "The heat capacity is 2.96 MJ/(m³ K). In displacements as large as classical thermal motion's, the cubic forces are 33% of the harmonic ones. The strongest bonds set that figure, which says little of a loosely held atom. Over all the modes, most of which carry little heat, the phonons' widths are on average 45.3% of their frequencies, and would be 23.2% without four-phonon scattering. Four-phonon collisions make 49% of the scattering of those that carry the heat.", "Half of the heat is carried by phonons below 64 cm⁻¹, and nine tenths below 407, in a spectrum that reaches 595 and whose widest gap runs from 462 to 526. Half is carried by free paths of over 0.20 nm, in modes that hold 5.8% of the heat capacity. Half is carried by phonons that are faster than 1.6 km/s, and half by those that live longer than 0.14 ps. These medians follow whichever modes still carry the heat, so more scattering can raise them.", "By frequency, in steps of 50 cm⁻¹ from zero, the shares of the heat are 44, 22, 9, 3, 2, 5, 2, 1 and 6%, with 5% above 450. By branch, counted from the lowest at each wavevector, the first 6 carry 22, 18, 8, 5, 6 and 4%, and the other 21 together 38%.", "These are the 8 modes with the largest shares of the heat on this mesh of 1,089 wavevectors, each with its number of equivalent wavevectors, its frequency, speed and lifetime, and their joint share: branch 1 at q = (1/11, 1/11, −1/9), ×2, 6 cm⁻¹, 3.4 km/s, 1.3 ps, 1.4%; branch 1 at q = (0, 1/11, 0), ×2, 7 cm⁻¹, 2.7 km/s, 1.8 ps, 1.3%; branch 1 at q = (−1/11, 1/11, 1/9), ×2, 9 cm⁻¹, 2.8 km/s, 1.8 ps, 1.1%; branch 2 at q = (1/11, 0, −1/9), ×2, 16 cm⁻¹, 2.6 km/s, 1.5 ps, 1.1%; branch 2 at q = (1/11, 0, 0), ×2, 13 cm⁻¹, 2.1 km/s, 2.1 ps, 0.9%; branch 3 at q = (0, 1/11, −1/9), ×2, 24 cm⁻¹, 3.0 km/s, 0.62 ps, 0.6%; branch 1 at q = (1/11, 0, 0), ×2, 9 cm⁻¹, 1.9 km/s, 1.6 ps, 0.6%; branch 1 at q = (1/11, −1/11, 0), ×2, 6 cm⁻¹, 1.7 km/s, 2.0 ps, 0.5%. The modes nearest Γ also stand for the longer waves that the mesh misses, so their shares, and those of the lowest frequencies, depend on the mesh. The four-phonon rates are sampled at random, so the lifetime and share of a mode that is scattered mostly that way can be far off.", "It would be 21% higher without four-phonon scattering, the same with one isotope of each element, and the same by relaxation times, which treat every collision as resisting the flow. Tunnelling between modes gives 84% of it, or 0.59 W/(m K), which is left out of the shares of the heat above. In grains of 100 nm, whose walls scatter every phonon, it is 0.70 W/(m K), or 100% as much. That includes 0.59 W/(m K) of tunnelling, which was calculated again with the walls' scattering added to the modes' widths. Of the heat in those grains, tunnelling aside, half is carried below 64 cm⁻¹ and nine tenths below 407, and the lowest three branches carry 48%. With tunnelling, the conductivity within such a grain is 0.66 W/(m K) along a, 0.67 along b and 0.71 along c. Tunnelling isn't calculated again for the mean values without four-phonon scattering and with one isotope of each element, but is held at 0.59 W/(m K).", "By the fitted force constants, the lowest optical mode at Γ is 50 cm⁻¹, with 60% of its kinetic energy on F (35% on F3 and 19% on F2) and 40% on Ag; and the lowest mode of the waves that double the cell, at q = (1/2, 1/2, 0), is 27 cm⁻¹, with 50% of its kinetic energy on Ag and 50% on F (25% on F1 and 15% on F3). Under 40 cm⁻¹ the fit can be off by tens of cm⁻¹, and can hide a weak instability. A mode can be low because its atoms are heavy, so these shares needn't show which atom is held most loosely.", "At 600 K its phonons are strongly damped. Heat then also shifts their frequencies, which is left out, and can change the value by a third or more.", "A separate calculation of its harmonic spectrum, by frozen waves, found no imaginary mode at its own wavevectors.", "The remaining notes are on the crystal's structure and ground state.", "The crystal's relaxation began in space group P-31m with 9 atoms in the primitive cell, and didn't keep that symmetry.", "The magnetic order is undecided, since the lowest states are too close to rank with confidence.", "The crystal comes out as a metal with its U, which suits insulators: a U favours moments, and an order of charges or orbitals that would open a gap can be missed."]}, "run_times": {"this_property": ["Drawing of randomly displaced supercells: 2 s on 4 vCPUs (Intel Xeon).", "r²SCAN+U single point, 82 runs (spin-polarised): from 91 s (54 atoms, 25 k-points) to 17 min (90 atoms, 18 k-points) on 16 vCPUs, summing to 7.3 h.", "phono3py and FourPhonon, phonon Boltzmann transport with three-phonon scattering and randomly sampled four-phonon processes, after a fit of force constants to given forces (9 atoms, 1,089 three-phonon q-points): 5.4 min on 16 vCPUs (AMD EPYC).", "Together these used 118 vCPU-hours."]}}